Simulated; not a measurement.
{"formula": "Zr3Ta4", "space_group": "I4/mmm", "property": "relaxed structure and formation energy", "method": {"name": "r²SCAN", "program": "dft", "known_error": "On alloys and other crystals with few anions or none in our tests, it missed measured formation enthalpies by 0.05 eV per atom and volumes by 1.5% on average. Its competing phases and elements may have used any of our builds. Put on one zero, their energies agreed within 0.13 meV per atom in nine of ten, but about one magnetic run in fifty ended in another state."}, "notes": ["A learned potential took the relaxation's first steps, and DFT finished it. No distortion of lower symmetry was looked for, except any that an order of spins or orbitals brings, so the crystal may be unstable against one.", "The values with spin–orbit coupling rest on a further run, with no atom moved. All the others leave it out.", "The hull is built from a list of measured and predicted phases of these elements, in the same method. Most of those were relaxed by a learned potential and then loosely by DFT, which in a few left the potential's cell as it was.", "In our tests the cohesive energies of 22 transition metals missed by 0.4 eV per atom on average, and a compound carries its elements' errors in proportion.", "The states at the Fermi level are averaged over about 0.1 eV.", "A label such as Zr1 counts that element's sites, in the structure's order.", "The formation energy is relative to ω-Zr (lower in r²SCAN than its usual form) and bcc Ta.", "Our list of phases has no other structure of this formula, so none was compared."], "structure": {"cell": {"a": 3.382, "c": 24.756}, "sites": [["Zr", "2a", 0, 0, 0], ["Zr", "4e", 0, 0, 0.2924], ["Ta", "4e", 0, 0, 0.1334], ["Ta", "4e", 0, 0, 0.4241]], "relaxed_in": "r²SCAN", "before_relaxation": {"source": "a calculated one from the Alexandria database", "space_group": "I4/mmm", "cell": {"a": 3.384, "c": 24.829}, "sites": [["Zr", "2a", 0, 0, 0], ["Zr", "4e", 0, 0, 0.292], ["Ta", "4e", 0, 0, 0.1339], ["Ta", "4e", 0, 0, 0.4243]]}}, "values": {"formation_energy_eV_per_atom": 0.102, "energy_above_hull_meV_per_atom": 107, "cohesive_energy_eV_per_atom": 6.88, "band_gap_eV": 0.0, "states_at_fermi_level_per_eV_per_atom": 1.12, "unenhanced_sommerfeld_coefficient_mJ_per_K2_per_mol_of_atoms": 2.64, "density_g_per_cm3": 11.7, "volume_Å3_per_atom": 20.22, "magnetic_order": "none", "formation_energy_with_spin_orbit_eV_per_atom": 0.102, "band_gap_with_spin_orbit_eV": 0.0, "states_at_fermi_level_with_spin_orbit_per_eV_per_atom": 1.12, "dimensions_of_bonding": 3, "is_polar": false, "nearest_neighbours_Å": {"Ta–Ta": 2.78, "Zr–Ta": 3.02}, "neighbours": {"Zr1": "10 Ta (8 at 3.04 and 2 at 3.30 Å) and 4 Zr at 3.38 Å", "Zr2": "5 Ta (4 at 3.02 and 1 at 3.26 Å) and 8 Zr (4 at 3.18 and 4 at 3.38 Å)", "Ta1": "8 Ta (4 at 2.78 and 4 at 3.38 Å) and 5 Zr (4 at 3.02 and 1 at 3.30 Å)", "Ta2": "8 Ta (4 at 2.78 and 4 at 3.38 Å) and 5 Zr (4 at 3.04 and 1 at 3.26 Å)"}, "lowest_mixture_of_other_formulas": [{"formula": "Ta", "space_group": "P-42_1m", "share_of_atoms": 0.571, "formation_energy_eV_per_atom": -0.01, "lies_below_the_elements_reference": true, "structure_is_from": "the Materials Project"}, {"formula": "Zr", "share_of_atoms": 0.429}], "energy_above_that_mixture_meV_per_atom": 107}, "notes_on_the_results": {"notes": ["No lower state came from starting with parallel or opposed spins."]}, "run_times": {"relaxation_and_ground_state": ["The learned potential PET-MAD, first guess at the structure, which DFT may not use (7 atoms): 11 s on 4 vCPUs (Intel Xeon).", "r²SCAN single point, 18 runs: from 4 s (7 atoms, 392 k-points, light settings) to 13 s (14 atoms, 128 k-points, spin-polarised, light settings) on 4 vCPUs (AMD EPYC), summing to 2.5 min.", "r²SCAN single point, 2 runs (14 atoms, spin-polarised, light settings): 11 s (128 k-points) and 23 s (196 k-points) on 16 vCPUs (AMD EPYC).", "r²SCAN relaxation (7 atoms, 256 k-points, 6 steps): 10 s on 4 vCPUs (AMD EPYC).", "r²SCAN relaxation (7 atoms, 675 k-points, 4 steps): 8 s on 16 vCPUs (AMD EPYC).", "r²SCAN single point with band energies (7 atoms, 324 k-points, bands at 157 k-points): 12 s on 4 vCPUs (AMD EPYC).", "r²SCAN single point with density of states (7 atoms, 144 k-points, 1,152-point k-mesh for the density of states): 8 s on 4 vCPUs (AMD EPYC).", "r²SCAN+SOC single point with density of states (7 atoms, 144 k-points, 1,152-point k-mesh for the density of states): 20 s on 16 vCPUs (AMD EPYC).", "Together these used 29 vCPU-minutes."]}}